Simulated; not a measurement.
{"film": "phosphosilicate glass with one P to eight Si", "guest": "Mo", "charge": "+1", "method": "Plane-wave PAW DFT in our DFT code, at Γ, in fixed periodic cells with one added atom of the guest. Many starts were proposed by a learned potential, and r²SCAN found every structure here, with a cutoff of 330 eV, coarse grids and a held total spin. Energies are single points at those structures, with a free spin and the program's search for lower electronic states, in r²SCAN, r²SCAN+rVV10 and PBEsol at 570 eV, and in HSE06 and DD-PBE0 at 510 eV. (The cutoffs are smooth, and the program's warnings quote their upper ends, 10% higher.) Another method may prefer another site, spin or path than r²SCAN's. DD-PBE0 is PBE0 with 1/ε∞ of exact exchange, here 0.46. A full shell with a wide gap was tested for a magnetic state only in r²SCAN. There is no spin–orbit coupling, and no thermal or zero-point term. A cell's highest filled and lowest empty Kohn–Sham levels are given where they lie at the guest, shifted for its images, which can put them outside the gap.", "cells": "The film is modelled by 5 periodic cells, with no surface, which were chosen from 12 for a low energy and a wide gap. Each was built from chosen groups, with no dangling bond, by Wooten, Winer and Weaire's bond switching on our own rough springs, at a chosen 2.2 g/cm³, so its chemistry is assumed, and a deposited film has more defects. The learned potential PET-MAD-S 1.6 then relaxed each, with or without a brief anneal, and kept whichever of 50 or more local disturbances lowered it, and r²SCAN+rVV10 relaxed it to zero stress. This record uses 3 of them.", "check_against_measurements": "r²SCAN's barrier of Cu⁺ is twice a tracer's 0.5 eV in a CVD glass with 4% P (Gupta et al., Appl. Phys. Lett., 1992), whose prefactor is too low for a hop in the bulk. In the method's main check, which it missed, singly charged ions' barriers in SiO₂ and As₂Se₃ were about a quarter too low.", "known_errors": "Cells' barriers scatter by a median 21% of their mean. A missed chain leaves a barrier too high, and a missed site too low. Searched twice as hard from another seed, 11 barriers under 2.8 eV moved by a mean of 7% (37% at worst). Higher ones are usually too high: 11 moved by a mean of 12% (39% at worst), mostly downwards. The RPA, at r²SCAN's structures, differed from 113 full shells' barriers by a mean of 4%, and VASP's r²SCAN from 14 barriers by 1%. In cells four times as large, 9 barriers at charge +1 moved by a mean of 1.4%, and 3 other saddles weren't found again. Real films have rarer and deeper traps, and other defects, than a few small cells do.", "film_alone": {"atoms_in_a_cell": {"Si": 32, "P": 4, "O": 74}, "density_g_per_cm3": 2.31, "r²SCAN_permittivity_at_Γ_as_a_median_of_three_cells": {"static": 4.0, "optical": 2.19}, "gap_at_Γ_eV": {"r²SCAN": 6.0, "r²SCAN+rVV10": 5.88, "PBEsol": 5.3, "HSE06": 7.1, "DD-PBE0": 10.04}}, "definitions": "A cell's barrier is the highest top on the lowest chain of hops found that takes the guest from its lowest site to a site at least 10 Å away, and counts from the lowest site. The search, in r²SCAN, pulled the guest from the low sites in many directions, ran elastic bands between some of them, converged the saddles that mattered, and relaxed to both sides of each. The other methods were run only at the first site and r²SCAN's one or two highest tops, so they can miss their own highest. It's that atom's own barrier, with no field and no other defect. The charge is the whole cell's, and the barrier has no correction for its images. The film's strain energy is that of its atoms as they stand, with the guest taken away, over the untouched film. Its lasting change compares the last site with the first, each emptied and relaxed. Two of the film's atoms count as bonded up to 0.33 Å over their covalent radii's sum, unless both are Si, Ge, B or P and they share two or more N, O or C neighbours. A bond is listed as broken or made only if their distance also changes by over 0.5 Å, and a metal's contacts with metals, Si or Ge aren't listed.", "this_charge's_mean_energy_over_the_stablest_at_mid-gap_eV": {"HSE06": 0.0}, "mean_barrier_eV": {"r²SCAN": 2.18, "r²SCAN+rVV10": 2.19, "PBEsol": 2.22, "HSE06": 2.07, "DD-PBE0": 1.92}, "methods_spread_percent_of_r²SCAN's": 14, "methods_agree_on_the_cells'_order": false, "rates": {"about": "log₁₀ of the rate a second of such a move, from each method's mean barrier, with an assumed prefactor of 10¹³ a second, no field, and the film and the charge unchanged. An error of 0.2 eV is 1.5 powers of ten at 400 °C.", "100 °C": {"r²SCAN": -16.4, "r²SCAN+rVV10": -16.6, "PBEsol": -17.0, "HSE06": -15.0, "DD-PBE0": -12.9, "r²SCAN's_slowest_and_fastest_cells": [-21.6, -6.5]}, "400 °C": {"r²SCAN": -3.3, "r²SCAN+rVV10": -3.4, "PBEsol": -3.6, "HSE06": -2.5, "DD-PBE0": -1.4, "r²SCAN's_slowest_and_fastest_cells": [-6.2, 2.2]}}, "by_cell": {"cell 1": {"search": "12 paths that a learned potential proposed, 363 pulls (54 of them drawing together atoms of the film that had lost a bond) and 11 bands met 223 sites and 50 converged saddles, in 16,699 force calls, of which the last 3,967 gained little or nothing.", "barrier_eV": {"r²SCAN": 2.53, "r²SCAN+rVV10": 2.51, "PBEsol": 2.69, "HSE06": 2.31, "DD-PBE0": 1.87}, "r²SCAN": {"lowest_site": {"film's_bonds_changed": {"broken": {"P–O": 2}}, "guest's_Bader_charge_e": 2.13, "cell's_moment_μB": 1.0, "guest's_Hirshfeld_moment_μB": 0.84, "highest_filled_level": {"over_the_film's_valence_edge_eV": 0.5, "share_on_the_guest": 0.47}, "lowest_empty_level": {"over_the_film's_valence_edge_eV": 2.43, "share_on_the_guest": 0.67}, "film's_strain_energy_eV": 10.61}, "highest_top": {"distance_from_the_lowest_site_Å": 3.5, "film's_bonds_changed_since_then": {"made": {"P–O": 1}}, "neighbours_Å": "O 1.68, O 2.29, O 2.31, O 2.32, O 2.37", "guest's_Bader_charge_e": 1.67, "cell's_moment_μB": 3.0, "guest's_Hirshfeld_moment_μB": 2.52, "highest_filled_level": {"over_the_film's_valence_edge_eV": 2.66, "share_on_the_guest": 0.6}, "lowest_empty_level": {"over_the_film's_valence_edge_eV": 3.8, "share_on_the_guest": 0.72}, "film's_strain_energy_eV": 7.71}, "hops": [{"neighbours_there_Å": "O 1.67, O 2.03, O 2.03, O 2.20, P 2.46", "guest_moves_Å": 0.7, "film's_largest_move_Å": 2.0}, {"top_is": "the highest point of a pull or a band, as no saddle converged", "neighbours_at_the_top_Å": "O 1.66, O 2.03, O 2.11, O 2.24, P 2.35", "neighbours_there_Å": "O 1.66, O 2.05, O 2.11, O 2.15, P 2.43", "guest_moves_Å": 0.9, "film's_largest_move_Å": 1.5, "lesser_sites_passed": 1}, {"neighbours_at_the_top_Å": "O 1.72, O 2.14, O 2.33, O 2.61, O 2.77", "neighbours_there_Å": "O 1.75, O 2.15, O 2.25, O 2.39, O 2.41, O 2.65", "guest_moves_Å": 2.6, "film's_largest_move_Å": 2.0, "lesser_sites_passed": 1}, {"neighbours_at_the_top_Å": "O 1.68, O 2.29, O 2.31, O 2.32, O 2.37", "neighbours_there_Å": "O 1.67, O 2.03, O 2.31, O 2.35", "guest_moves_Å": 3.9, "film's_largest_move_Å": 4.0, "lesser_sites_passed": 3}, {"neighbours_there_Å": "O 1.67, O 2.08, O 2.28, O 2.31", "guest_moves_Å": 3.1, "film's_largest_move_Å": 4.1, "lesser_sites_passed": 3}, {"neighbours_at_the_top_Å": "O 1.65, O 2.15, O 2.63, O 2.63", "neighbours_there_Å": "O 1.66, O 2.15, O 2.24", "guest_moves_Å": 2.2, "film's_largest_move_Å": 2.0, "lesser_sites_passed": 1}], "film's_bonds_changed_at_the_end": {"made": {"P–O": 1}}, "lasting_change_in_the_film_eV": 4.83}}, "cell 2": {"search": "246 pulls and 12 bands met 37 sites and 14 converged saddles, in 5,854 force calls, of which the last 3,613 gained little or nothing.", "barrier_eV": {"r²SCAN": 1.44, "r²SCAN+rVV10": 1.47, "PBEsol": 1.48, "HSE06": 1.39, "DD-PBE0": 1.41}, "r²SCAN": {"lowest_site": {"film's_bonds_changed": "none", "neighbours_Å": "O 2.14, O 2.29", "guest's_Bader_charge_e": 0.88, "cell's_moment_μB": 5.0, "guest's_Hirshfeld_moment_μB": 4.52, "highest_filled_level": {"over_the_film's_valence_edge_eV": 1.8, "share_on_the_guest": 0.81}}, "highest_top": {"distance_from_the_lowest_site_Å": 3.2, "film's_bonds_changed_since_then": "none", "neighbours_Å": "O 2.23, O 2.40, O 2.52", "guest's_Bader_charge_e": 0.9, "cell's_moment_μB": 5.0, "guest's_Hirshfeld_moment_μB": 4.51, "highest_filled_level": {"over_the_film's_valence_edge_eV": 1.9, "share_on_the_guest": 0.82}, "lowest_empty_level": {"over_the_film's_valence_edge_eV": 4.36, "share_on_the_guest": 0.44}, "film's_strain_energy_eV": 0.52}, "hops": [{"neighbours_at_the_top_Å": "O 2.23, O 2.40, O 2.52", "neighbours_there_Å": "O 2.17, O 2.20", "guest_moves_Å": 4.1, "film's_largest_move_Å": 0.1, "lesser_sites_passed": 1}, {"neighbours_at_the_top_Å": "O 2.39, O 2.42, O 2.42, O 2.70", "neighbours_there_Å": "O 2.31, O 2.34", "guest_moves_Å": 1.9, "film's_largest_move_Å": 0.3}, {"neighbours_there_Å": "O 2.24, O 2.27, O 2.80", "guest_moves_Å": 2.3, "film's_largest_move_Å": 0.3}, {"neighbours_at_the_top_Å": "O 2.60, O 2.78", "neighbours_there_Å": "O 2.18, O 2.30", "guest_moves_Å": 4.1, "film's_largest_move_Å": 0.1, "lesser_sites_passed": 1}, {"neighbours_at_the_top_Å": "O 2.46, O 2.72", "neighbours_there_Å": "O 2.29, O 2.30, O 2.78", "guest_moves_Å": 4.4, "film's_largest_move_Å": 0.2, "lesser_sites_passed": 1}], "film's_bonds_changed_at_the_end": "none", "lasting_change_in_the_film_eV": 0.0}}, "cell 3": {"search": "13 paths that a learned potential proposed, 191 pulls (33 of them drawing together atoms of the film that had lost a bond) and 14 bands met 143 sites and 22 converged saddles, in 9,391 force calls, of which the last 3,651 gained little or nothing.", "barrier_eV": {"r²SCAN": 2.56, "r²SCAN+rVV10": 2.58, "PBEsol": 2.5, "HSE06": 2.51, "DD-PBE0": 2.49}, "r²SCAN": {"lowest_site": {"film's_bonds_changed": {"broken": {"P–O": 1}}, "neighbours_Å": "O 1.91, O 2.00, O 2.29, O 2.33, O 2.41, O 2.55", "guest's_Bader_charge_e": 1.92, "cell's_moment_μB": 3.0, "guest's_Hirshfeld_moment_μB": 2.55, "highest_filled_level": {"over_the_film's_valence_edge_eV": 1.34, "share_on_the_guest": 0.63}, "lowest_empty_level": {"over_the_film's_valence_edge_eV": 3.2, "share_on_the_guest": 0.67}, "film's_strain_energy_eV": 7.32}, "highest_top": {"distance_from_the_lowest_site_Å": 6.0, "film's_bonds_changed_since_then": {"broken": {"Si–O": 1}, "made": {"P–O": 1}}, "guest's_Bader_charge_e": 1.22, "cell's_moment_μB": 3.0, "guest's_Hirshfeld_moment_μB": 2.62, "highest_filled_level": {"over_the_film's_valence_edge_eV": 1.3, "share_on_the_guest": 0.72}, "lowest_empty_level": {"over_the_film's_valence_edge_eV": 2.85, "share_on_the_guest": 0.69}, "film's_strain_energy_eV": 5.74}, "hops": [{"top_is": "the highest point of a pull or a band, as no saddle converged", "neighbours_at_the_top_Å": "O 1.97, O 2.15, O 2.26, O 2.76", "guest_moves_Å": 5.0, "film's_largest_move_Å": 1.2, "lesser_sites_passed": 2}, {"neighbours_there_Å": "O 1.91, O 1.94, Si 2.44, O 2.58", "guest_moves_Å": 3.6, "film's_largest_move_Å": 1.7, "lesser_sites_passed": 2}, {"neighbours_there_Å": "O 2.03, O 2.11, O 2.22, Si 2.44, O 2.51", "guest_moves_Å": 2.5, "film's_largest_move_Å": 2.0, "lesser_sites_passed": 3}, {"guest_moves_Å": 2.0, "film's_largest_move_Å": 0.5}, {"neighbours_at_the_top_Å": "O 1.96, O 2.22, O 2.33, Si 2.38, O 2.54", "guest_moves_Å": 1.5, "film's_largest_move_Å": 2.1, "lesser_sites_passed": 3}, {"neighbours_at_the_top_Å": "O 2.19, O 2.38, O 2.58, O 2.71, O 2.79", "guest_moves_Å": 3.6, "film's_largest_move_Å": 0.7, "lesser_sites_passed": 3}], "film's_bonds_changed_at_the_end": {"made": {"P–O": 1}}, "lasting_change_in_the_film_eV": 0.0}}}, "doubts": ["Some of these results are doubtful; see the notes after them."], "notes_on_the_results": {"doubts": ["At the highest top in cell 1, the state in r²SCAN, r²SCAN+rVV10, HSE06 and DD-PBE0 has a moment of about 3 μB, but the structure was found with 1.", "In cell 1 the guest leaves the film damaged, so a lower way probably exists, which may be a collective one."]}, "run_times": ["further relaxations at one charge, in r²SCAN at the searches' cutoff, in our DFT code, 3 runs (111 atoms): 153 to 187 s each on one H200.", "a stretch of the search for hops, in r²SCAN at the searches' cutoff, in our DFT code, 5 runs (111 atoms): 997 to 3,486 s each on one H200.", "searches for saddles and their ends with a learned potential, and not DFT, 4 runs (111 atoms): 608 to 718 s each on one shared H100.", "saddles from proposed paths, in r²SCAN at the searches' cutoff, in our DFT code, 2 runs (111 atoms): 654 to 1,019 s each on one H200.", "single points in r²SCAN, with the search for lower states, in our DFT code, 10 runs (110 to 111 atoms): 105 to 954 s each on 8 vCPUs (AMD EPYC, Intel Xeon).", "single points in r²SCAN, then r²SCAN+rVV10, then PBEsol, with the search for lower states, in our DFT code, 8 runs (111 atoms): 144 to 271 s each on 8 vCPUs (AMD EPYC, Intel Xeon).", "single points in HSE06, then DD-PBE0, with the search for lower states, in our DFT code, 2 runs (111 atoms): 1,843 to 2,550 s each on 16 vCPUs (Intel Xeon).", "relaxations of the film with the guest taken out, in r²SCAN at the searches' cutoff, in our DFT code, 3 runs (110 atoms): 124 to 334 s each on 4 vCPUs (AMD EPYC).", "single points in HSE06, then DD-PBE0, with the search for lower states, in our DFT code, 6 runs (111 atoms): 28 to 51 s each on one H200."]}